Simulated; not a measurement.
{"formula": "YAgTe2", "space_group": "P2_1/c", "property": "effective masses", "method": {"name": "r²SCAN+rVV10 without spin–orbit coupling or phonons, as the bare bands' conductivity masses, averaged over each edge's carriers at 300 K", "program": "The DFT code and BoltzTraP2 26.3.1", "known_error": "In our tests against HSE06 with spin–orbit coupling, r²SCAN's mean masses were 8% off for the electrons of 12 semiconductors and 13% off for the holes of nine, which were mostly too light."}, "notes": ["A carrier's mass is the harmonic mean over directions.", "The distance to the next band is the least at one k-point, among the states within 0.1 eV of the edge.", "Spin–orbit coupling on its heavy atoms can change the masses markedly.", "The remaining notes are on the crystal's structure and ground state.", "r²SCAN+rVV10 puts Cu's and Ag's filled d levels too high, so such a compound's gap is typically 0.6 to 1.1 eV too narrow, and can close.", "With spin–orbit coupling a gap in r²SCAN+rVV10 is usually too narrow, so it needn't be nearer the real one than the gap without."], "values": {"electron_mass_mₑ": 0.72, "electron_masses_by_direction_mₑ": {"along b": 0.58, "at 12° from c": 0.65, "at 12° from the normal to the bc plane": 1.1}, "electron_density_of_states_mass_mₑ": 1.3, "effective_density_of_conduction_states_at_300_K_per_cm3": 3.6e+19, "conduction_bottom_at": "Γ", "distance_to_the_next_conduction_band_eV": 0.01, "hole_mass_mₑ": 0.37, "hole_masses_by_direction_mₑ": {"at 12° from the normal to the ab plane": 0.18, "along b": 0.68, "at 12° from a": 0.79}, "hole_density_of_states_mass_mₑ": 0.43, "effective_density_of_valence_states_at_300_K_per_cm3": 7.2e+18, "valence_top_at": "Γ", "distance_to_the_next_valence_band_eV": 0.14}, "structure": {"cell": {"a": 9.191, "b": 6.198, "c": 8.689, "beta": 91.95}, "sites": [["Ag", "4e", 0.0939, 0.0438, 0.3773], ["Y", "4e", 0.3764, 0.7369, 0.3682], ["Te", "4e", 0.1482, 0.7016, 0.6091], ["Te", "4e", 0.3825, 0.2412, 0.3722]], "relaxed_in": "r²SCAN+rVV10", "starting_structure": "a calculated one from the Open Quantum Materials Database"}, "ground_state": {"method": "r²SCAN+rVV10", "program": "dft", "energy_above_hull_meV_per_atom": 56, "magnetic_order": "none"}, "notes_on_the_results": {"notes": ["The remaining notes are on the crystal's structure and ground state.", "Another structure of this formula, one from the Materials Project in space group P-42_1m, lies 54 meV per atom below the crystal."]}, "run_times": {"this_property": ["r²SCAN+rVV10 single point with band energies, 6 runs (16 atoms, 48 k-points): from 12 s (bands at 39 k-points) to 48 s (bands at 320 k-points) on 16 vCPUs, summing to 3.1 min.", "BoltzTraP2, band interpolation and Boltzmann transport (16 atoms, 4 bands, 749 irreducible k-points): 17 s on 4 vCPUs (Intel Xeon).", "Together these used 50 vCPU-minutes."]}}